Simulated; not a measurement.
{"formula": "Ca2FeNi3Ge4", "space_group": "P-4m2", "property": "surface energy and work function", "of": {"face": "(0 0 1)", "terminations": ["Ni, with 2 Ge at 1.26 Å beneath it as cut", "Ca, with Ge at 1.21 Å beneath it as cut"]}, "method": {"name": "r²SCAN on a slab", "program": "dft", "known_error": "In our r²SCAN tests on four faces of Fe and Ni, work functions were 0.25 to 1.0 eV too low, and Fe's mean surface energy matched measurement; other magnets' are untested."}, "notes": ["The slab was started in the crystal's magnetic order, and no other was tried at the face.", "The surface stress is rough: in our test on one face of a metal, it went from 0.8 to 1.9 N/m with the mesh and the thickness.", "The moments are sizes, for each element's outermost atoms, however deep those lie. Each is within a sphere whose radius is about 0.4 of its atom's shortest bond, so a change in that bond at the face changes the value by that alone.", "The cut breaks 24.5 Ca–Ge (3.17 to 3.19 Å), 24.5 Ca–Ni (3.09 Å) and 6.1 Ni–Ge (2.40 Å) bonds per nm², for the two new faces together.", "The slab's two sides differ, so its energy and stress are their means, and any pair of numbers is in the order of the terminations.", "The slab is bare and stoichiometric. A learned potential (PET-OMat) chose its cut and starting positions, from which r²SCAN relaxed it, with its middle held. A reconstruction may have been missed, and no other thickness was tried.", "The remaining notes are on the crystal's structure and ground state.", "r²SCAN puts the magnetic metals Cr, Fe and Co too low in energy beside many of their compounds, so one that has been made can seem unstable, most of all where that element is among its competing phases.", "r²SCAN can give a metal moments that are too large, or that the real one lacks, and can choose the wrong order."], "caution": "The crystal's structure or ground state is in some doubt; see the notes after the results.", "values": {"mean_surface_energy_J_per_m2": 1.39, "work_function_eV": [4.4, 2.61], "mean_tensile_surface_stress_averaged_over_directions_N_per_m": 0.7, "outer_atoms_move_out_from_slab_middle_A": [{"Ni": -0.08}, {"Ca": -0.22}], "moment_within_spheres_of_topmost_atoms_μB": [{"Fe": 2.61}, {"Fe": 2.67}], "their_moment_within_spheres_in_the_crystal_μB": [{"Fe": 2.62}, {"Fe": 2.62}]}, "structure": {"cell": {"a": 4.037, "c": 10.019}, "sites": [["Ca", "2g", 0, 0.5, 0.2543], ["Fe", "1a", 0, 0, 0], ["Ni", "1b", 0.5, 0.5, 0], ["Ni", "2g", 0, 0.5, 0.6263], ["Ge", "1c", 0.5, 0.5, 0.5], ["Ge", "1d", 0, 0, 0.5], ["Ge", "2g", 0, 0.5, 0.866]], "relaxed_in": "r²SCAN", "starting_structure": "a calculated one from the Alexandria database", "slab": {"atoms": 40, "thickness_A": 20.0, "surface_cell": {"a": 4.05, "b": 8.04, "gamma": 90.0}}}, "ground_state": {"method": "r²SCAN", "program": "dft", "energy_above_hull_meV_per_atom": 49, "magnetic_order": "antiferromagnetic"}, "notes_on_the_results": {"notes": ["Another cut of this face gives 1.37 J/m², as the mean of its two sides.", "The remaining notes are on the crystal's structure and ground state.", "In its magnetic order, a distortion strains the crystal by up to 0.4% and shifts atoms by up to 0.02 Å, which is averaged out in the structure that is given."]}, "run_times": {"this_property": ["The learned potential PET-OMat, first guess at the structure, which DFT may not use (20 atoms): 7 s on 4 vCPUs (AMD EPYC).", "The learned potential PET-OMat, screening and relaxations of candidate slabs, 3 runs (at most 96 atoms): from 38 s (1 face) to 2.8 min (8 faces) on 16 vCPUs (AMD EPYC), summing to 5.3 min.", "r²SCAN relaxation in a fixed cell, 5 runs (spin-polarised, cell with vacuum): from 97 s (40 atoms, 45 k-points, 4 steps) to 8.9 min (60 atoms, 20 k-points, 5 steps) on 16 vCPUs, summing to 26 min.", "r²SCAN single point, 9 runs (spin-polarised): from 1.9 min (40 atoms, 7×7×7 k-mesh) to 10 min (60 atoms, 35 k-points, cell with vacuum) on 16 vCPUs, summing to 53 min.", "Together these used 23 vCPU-hours.", "These runs were for 5 cuts of its faces together."]}}